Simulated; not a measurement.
{"step": "Si–H–Si → Si–Si + H on a nearby anion, in a cell of charge +1", "site": "a vacancy of O", "place": "0.9 Å into the Si from interface 1, Si(001) under SiO₂", "stack": "SiO₂ on Si(001) (model 3)", "series": ["the reactions of one O vacancy (at O208, a vacancy of O) in a stack of SiO₂ on Si(001) (model 3), by the reagent", "the step Si–H–Si → Si–Si + H on a nearby anion, in a cell of charge +1, at the O vacancy of amorphous SiO₂ in a stack of SiO₂ on Si(001) (model 3), by its depth at interface 1, Si(001) under SiO₂", "Si–H–Si → Si–Si + H on a nearby anion, in a cell of charge +1, at the vacancy that O208 leaves in a stack of SiO₂ on Si(001) (model 3), and in stacks of the same bonding, by the channel's share of Ge"], "model": "The clean cell has 208 atoms and is 10.9 × 10.9 Å in the plane. It repeats 18 Å of Si and 12 Å of amorphous SiO₂, with no vacuum. In the plane the Si has r²SCAN's lattice constant (a = 5.444 Å). The film is one small, fully bonded network of about 2.2 g/cm³, which stands in for the glass. The channel's atoms with one, two and three bonds to O number 2, 5 and 2 at interface 1, and 2, 5 and 0 at interface 2. The cell is one of 48 networks that were annealed by switching bonds under a model of springs, with six H atoms on chosen sorts of site. The learned potential PET-MAD relaxed the lowest, and r²SCAN chose among eight for a low energy, a clean gap, a small field in the channel and a usual density. The cell was aged until 47 anneals and pushes with PET-MAD proposed nothing that r²SCAN put 0.01 eV lower. r²SCAN then relaxed its atoms and its period. A real interface has many local structures, and this is only one. The disorder of so small a cell leaves a built-in field of about 0.5 V/nm in the film, in HSE06, which shifts its levels with depth.", "method": "Plane-wave PAW DFT in our DFT code, with waves that fade out about a cutoff of 510 eV and end at 561, the one k-point (¼, ¼, ¼) and 0.01 eV of Gaussian smearing. A model of springs sketched routes for this step, with its possible partners and the sides from which they meet. A learned potential followed those, and proposed 3 routes. The meta-GGA r²SCAN took a single point at each one's top, and relaxed the ends of the lowest 1, with all atoms free in a fixed lattice. It ran a climbing-image nudged elastic band of five inner images on 1 of them. The screened hybrid HSE06 then relaxed that route's ends and band again. The values in the double range-separated hybrid HISS are single points on HSE06's structures. A charge's periodic images are removed by this study's own solution of Komsa and Pasquarello's model for layered dielectrics. A band edge is the bulk's in the same functional, lined up by the potential in its layer. Every functional's start, top and end were solved with a search for lower electronic states. This is one step at one site of one model, and another mechanism can be lower. The energies have no vibrations, tunnelling or temperature.", "known_errors": "Against 10 measured activation energies of H₂'s reaction with dangling bonds and of the H's loss, with zero-point terms, HSE06 was 0.35 eV off on average (16% of their size). That missed our marks, but beat predicting no change between like cases. The others' mean misses were: HISS 0.36 eV (17%), r²SCAN 0.39 eV (18%). At the Si and Ge of a channel, its barriers counted from H₂ in the gas were on average 0.33 eV too low (21%), and its energies to free an H atom 0.48 eV too high (18%). Some of the measured barriers count from H₂ dissolved in the oxide, which could move that first error by 0.1 eV (6%) either way. Those are all in Si, SiGe, SiC or SiO₂, and no other material's, passivant's or step's energy was checked. In 162 cases drawn at random, a wider search from another seed found a top over 0.1 eV lower in r²SCAN for 11, by up to 1.05 eV (65% of its barrier). In 124 cases, VASP's r²SCAN barrier on the same structures differed by 0.01 eV on average (0.9%).", "conventions": "The reaction energy is the end's less the start's. Each is this route's own local minimum, with the reactants or the products side by side, and their lowest form can lie well under it. Atoms keep their numbers in the clean stack, but for added ones and the site's own H, which follow those, and z runs across the layers. Each near atom is given in one periodic image, so a bond may cross the cell's edge. An IAO charge is an atom's charge in our DFT code's intrinsic atomic orbitals. This thin cell's gap is wider than the bulk's, so it can hold a carrier on atoms that it would leave in a thick layer.", "bonds_in_HSE06": {"broken": ["Si98–H209", "Si99–H209"], "formed": ["Si98–Si99", "O108–H209"]}, "barrier_eV": {"HSE06": 1.8, "HISS": 2.01, "r²SCAN": 1.83}, "reverse_barrier_eV": {"HSE06": 1.07, "HISS": 1.19, "r²SCAN": 0.98}, "reaction_energy_eV": {"HSE06": 0.73, "HISS": 0.81, "r²SCAN": 0.85}, "agreement_of_the_functionals": {"spread_of_the_barrier": "0.21 eV, or 12% of HSE06's barrier", "all_give_the_reaction_energy_one_sign": true}, "paths": {"HSE06": {"distance_along_it_angstrom": [0.0, 0.4, 1.21, 1.82, 2.52, 3.29, 4.11], "uncorrected_energy_eV": [0.0, 0.05, 0.74, 1.79, 1.03, 0.82, 0.7], "lengths_angstrom": {"Si98–Si99": [3.38, 3.36, 3.12, 2.94, 2.73, 2.65, 2.62], "Si98–H209": [1.8, 1.83, 1.96, 2.05, 2.35, 2.48, 2.63], "Si99–H209": [1.67, 1.65, 1.65, 2.04, 2.63, 3.22, 3.86], "O108–H209": [2.98, 2.77, 2.06, 1.35, 0.98, 0.97, 0.97]}}, "r²SCAN": {"distance_along_it_angstrom": [0.0, 0.93, 1.79, 2.38, 3.06, 3.95, 4.13], "uncorrected_energy_eV": [0.0, 0.44, 1.82, 1.2, 0.98, 0.83, 0.82], "lengths_angstrom": {"Si98–Si99": [3.38, 3.21, 2.92, 2.78, 2.67, 2.62, 2.62], "Si98–H209": [1.78, 1.91, 2.06, 2.34, 2.46, 2.65, 2.64], "Si99–H209": [1.69, 1.63, 2.06, 2.59, 3.09, 3.8, 3.87], "O108–H209": [3.0, 2.29, 1.35, 0.99, 0.97, 0.97, 0.97]}}}, "hydrogen's_vibrations_in_r²SCAN": {"moving_atoms_with_all_others_held": ["H209"], "harmonic_modes_per_cm": {"start": [678, 859, 1241], "top": ["1401i", 858, 1074], "end": [471, 993, 3507]}, "zero_point_energy_to_add_eV": {"barrier": {"H": -0.052, "D": -0.037}, "reverse_barrier": {"H": -0.188, "D": -0.133}, "reaction_energy": {"H": 0.136, "D": 0.096}}}, "rates": {"about": "Estimates as (kT/h) exp(−barrier/kT), with any zero-point term above, and with no entropy or tunnelling. They are for atoms that already lie as at that end, so the supply of a reactant isn't in them. A barrier under 0.15 eV has none, nor has a path with no top between its ends, or an end that is held or that lies over a dip. The isotope ratio is from the harmonic partition functions of the modes above. An error of 0.1 eV is a factor of 18 at 125 °C, and of 6 at 400 °C.", "forward at 125 °C": {"log10_per_second": {"HSE06": -9.2, "HISS": -11.9, "r²SCAN": -9.6}, "spread_in_decades": 2.7, "rate_over_that_with_D_for_every_moving_H": 1.7}, "forward at 400 °C": {"log10_per_second": {"HSE06": 0.1, "HISS": -1.5, "r²SCAN": -0.2}, "spread_in_decades": 1.6, "rate_over_that_with_D_for_every_moving_H": 1.5}, "reverse at 125 °C": {"log10_per_second": {"HSE06": 1.8, "HISS": 0.2, "r²SCAN": 2.9}, "spread_in_decades": 2.7, "rate_over_that_with_D_for_every_moving_H": 5.5}, "reverse at 400 °C": {"log10_per_second": {"HSE06": 6.5, "HISS": 5.6, "r²SCAN": 7.2}, "spread_in_decades": 1.6, "rate_over_that_with_D_for_every_moving_H": 2.8}}, "electrons_in_HSE06": {"gap of Si, eV": 1.13, "start": {"iao_charges": {"H209": -0.16, "Si99": 0.79, "Si98": 0.8, "O108": -0.89}, "localised orbitals over the valence edge of Si": [{"eV": 1.02, "spin": "both", "filling": 0.0, "largest_shares": {"Si98": 0.17, "H209": 0.12, "Si99": 0.12, "Si95": 0.04}}]}, "top": {"iao_charges": {"H209": 0.2, "Si99": 0.56, "Si98": 0.65, "O108": -0.79}}, "end": {"iao_charges": {"H209": 0.43, "Si99": 0.57, "Si98": 0.51, "O108": -0.73}}}, "ends_in_HSE06": {"start": [{"atom": "H209", "bonds_angstrom": {"Si99": 1.674, "Si98": 1.8}, "bond_angles_degrees": [153.5]}, {"atom": "Si99", "bonds_angstrom": {"O190": 1.62, "H209": 1.674, "Si91": 2.333, "Si92": 2.338}, "bond_angles_degrees": [99.2, 106.4, 107.1, 113.2, 113.2, 116.0]}, {"atom": "Si98", "bonds_angstrom": {"O203": 1.61, "H209": 1.8, "Si95": 2.248, "Si90": 2.303}, "bond_angles_degrees": [92.9, 105.5, 107.6, 109.6, 112.9, 125.4]}, {"atom": "O108", "bonds_angstrom": {"Si97": 1.635, "Si90": 1.682}, "bond_angles_degrees": [116.4]}], "end": [{"atom": "H209", "bonds_angstrom": {"O108": 0.97}}, {"atom": "Si99", "bonds_angstrom": {"O190": 1.652, "Si92": 2.363, "Si91": 2.365, "Si98": 2.616}, "bond_angles_degrees": [97.0, 105.1, 105.2, 107.7, 112.5, 127.3]}, {"atom": "Si98", "bonds_angstrom": {"O203": 1.674, "Si95": 2.286, "Si90": 2.345, "Si99": 2.616}, "bond_angles_degrees": [98.0, 102.6, 106.1, 109.8, 111.1, 127.7]}, {"atom": "O108", "bonds_angstrom": {"H209": 0.97, "Si97": 1.731, "Si90": 1.9}, "bond_angles_degrees": [115.5, 115.6, 125.7]}]}, "near_atoms_in_HSE06_angstrom": {"start": {"H209": [0.69, 1.23, -0.14], "O108": [0.03, -1.67, -0.04], "Si99": [-0.58, 2.26, -0.5], "Si98": [2.07, 0.16, -0.57], "Si90": [0.7, -1.4, -1.56], "Si97": [-1.48, -2.32, -0.02], "O203": [2.73, -0.36, 0.8], "Si91": [-2.1, 1.01, -1.75], "O190": [-1.18, 2.79, 0.91], "Si81": [-0.73, -0.29, -3.1], "Si102": [-3.08, -0.7, -0.5], "O107": [-1.21, -3.44, -1.16], "O197": [-1.97, -3.09, 1.3], "Si92": [0.58, 3.85, -1.78], "O157": [0.96, -1.42, 3.76], "Si95": [3.53, 1.48, -1.66], "O177": [-1.63, -1.75, 3.45], "Si123": [4.03, -0.94, 1.6], "Si131": [-2.53, 3.31, 1.66], "O191": [-3.6, 2.08, 1.67], "Si84": [2.0, 2.54, -3.11], "Si82": [1.93, -2.95, -2.91], "O200": [2.48, 3.16, 2.25], "O188": [3.51, -1.2, 3.08], "H106": [0.8, -4.68, 0.33], "Si127": [2.43, -2.02, 3.96], "Si103": [4.65, 2.8, 0.0], "Si85": [4.69, -0.19, -2.95], "O196": [-3.12, 4.61, 0.9]}, "top, those over 0.1 Å from the start": {"H209": [0.0, 0.0, 0.0], "O108": [-0.12, -1.34, -0.1], "Si99": [-0.46, 1.95, -0.38], "Si98": [1.95, 0.27, -0.55], "Si90": [0.72, -1.33, -1.68], "Si97": [-1.58, -2.19, -0.03], "O190": [-1.14, 2.62, 0.95], "Si102": [-3.2, -0.65, -0.56], "O107": [-1.17, -3.32, -1.12], "O197": [-1.96, -2.97, 1.32], "Si92": [0.56, 3.68, -1.7], "O196": [-3.03, 4.55, 0.84]}, "end, those over 0.1 Å from the start": {"H209": [0.56, -1.48, 0.82], "O108": [0.09, -1.79, 0.04], "Si99": [-0.33, 2.08, -0.38], "Si98": [1.76, 0.51, -0.41], "Si90": [0.82, -1.26, -1.63], "O203": [2.47, -0.27, 0.88], "Si91": [-2.02, 1.07, -1.69], "O190": [-1.12, 2.67, 0.95], "Si123": [3.87, -0.86, 1.52]}}, "run_times": ["r²SCAN relaxation in our DFT code (208 atoms): 37 s on 16 vCPUs (AMD EPYC).", "r²SCAN single point with a search for lower states in our DFT code (208 atoms): 67 s on 16 vCPUs (AMD EPYC).", "sketches of the reaction's routes from a model of springs: 6 s on 2 vCPUs (AMD EPYC).", "searches for saddles and their ends with a learned potential, and not DFT (208 atoms): 20 s on one shared H100.", "r²SCAN single point in our DFT code, 3 runs (208 atoms): 23 to 34 s each on 16 vCPUs (AMD EPYC, Intel Xeon).", "r²SCAN relaxation of a reaction's end in our DFT code, 2 runs (208 atoms): 111 s each on 16 vCPUs (Intel Xeon, Intel Xeon Platinum 8488C).", "r²SCAN elastic band in our DFT code (208 atoms): 644 s on 16 vCPUs (Intel Xeon).", "r²SCAN single point with a search for lower states in our DFT code, 3 runs (208 atoms): 10 s each on one H100.", "HSE06 relaxation in our DFT code (208 atoms): 17 s on one H200.", "HSE06 single point with a search for lower states in our DFT code (208 atoms): 27 s on one H200.", "HSE06 relaxation of a reaction's end in our DFT code, 2 runs (208 atoms): 13 to 14 s each on one H100.", "HSE06 elastic band in our DFT code (208 atoms): 60 s on one H100.", "HSE06 single point with a search for lower states in our DFT code, 3 runs (208 atoms): 26 to 27 s each on one H100.", "HISS single point with a search for lower states in our DFT code, 3 runs (208 atoms): 41 to 42 s each on one H100.", "HISS single point with a search for lower states in our DFT code (208 atoms): 50 s on one H200.", "r²SCAN displacements of hydrogen in our DFT code, 3 runs (208 atoms): 156 to 194 s each on 16 vCPUs (AMD EPYC 9755, Intel Xeon 6975P-C)."]}